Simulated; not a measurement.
{"formula": "Sr2YbSbO6", "space_group": "P2_1/c", "property": "a calculation that gave no result", "of": {"calculation": "the dielectric response"}, "method": {"name": "the dielectric response, for the crystal as relaxed in r²SCAN", "program": "dft"}, "notes": ["Perturbation theory here doesn't take r²SCAN with spin. So this calculation moves atoms for the vibrations and the Born charges, and takes the electronic permittivity from HSE06, or failing that from PBEsol. It also repeats the whole in PBEsol, for comparison.", "The remaining notes are on the crystal's structure and ground state.", "r²SCAN binds trivalent Yb too weakly, by about 0.6 eV for each Yb atom beyond its usual error, and divalent YbCl₂ by 0.4, in our tests against measurement. It also puts Yb's filled 4f levels too high, which narrows the gap of a compound of divalent Yb or closes it.", "Beside the open 4f shell of trivalent Ce, Eu or Yb, the gap in r²SCAN usually opens at the 4f levels, and was 4 to 8 times too narrow in our tests on five oxides.", "With spin–orbit coupling a gap in r²SCAN is usually too narrow, so it needn't be nearer the real one than the gap without.", "r²SCAN can choose the wrong magnetic order, or give one to a crystal that really has none."], "caution": "The crystal's structure or ground state is in some doubt; see the notes after the results.", "structure": {"cell": {"a": 5.793, "b": 5.814, "c": 10.016, "beta": 125.12}, "sites": [["Sr", "4e", 0.2572, 0.0294, 0.7505], ["Yb", "2a", 0, 0, 0], ["Sb", "2d", 0.5, 0, 0.5], ["O", "4e", 0.1911, 0.0179, 0.2631], ["O", "4e", 0.2668, 0.7055, 0.0365], ["O", "4e", 0.3372, 0.2285, 0.0396]], "relaxed_in": "r²SCAN", "starting_structure": "a calculated one from the Materials Project"}, "ground_state": {"method": "r²SCAN", "program": "dft", "energy_above_hull_meV_per_atom": 0, "magnetic_order": "ferromagnetic", "kind_of_order_is_decided_in_this_method": false}, "notes_on_the_results": {"notes": ["The electrons did not reach self-consistency.", "The remaining notes are on the crystal's structure and ground state.", "Learned potentials relaxed some other structures of this formula and put them higher, and DFT didn't calculate them, so one may still be lower.", "The magnetic order is undecided, since the lowest states are too close to rank with confidence."]}, "run_times": {"this_calculation": ["r²SCAN finite-difference Γ-point phonons with their ground state (20 atoms, 90 k-points, spin-polarised): 29 min on 16 vCPUs (AMD EPYC).", "r²SCAN single point with Berry-phase polarisation, 2 runs (20 atoms, 245 k-points, spin-polarised): 7.1 to 9.3 min each on 16 vCPUs.", "r²SCAN single point with Berry-phase polarisation, with its SCF unconverged, 2 runs (20 atoms, 245 k-points, spin-polarised): 11 to 17 min each on 16 vCPUs.", "Together these used 20 vCPU-hours."]}}